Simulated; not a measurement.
{"formula": "RhPd6Pt5", "space_group": "Immm", "property": "magnetocrystalline anisotropy and orbital moments", "method": {"name": "r²SCAN with spin–orbit coupling, in the projected form, by second variation, summed by tetrahedra, without the spins' canting", "program": "dft", "known_error": "On 20 ferromagnetic metals in our tests, given their measured structures and orders, it had the measured easy direction for 16 and the anisotropy constant within a factor of two for 10, but another order can reverse its sign. r²SCAN has no unique form for spins that can tilt. On 60 random magnets with small cells, in the DFT code but with smearing, older PAW data and coarser k-meshes, the spin–orbit part in its multicollinear form, which we trust less, differed from the projected form's by a median of 21%, and had the other sign for 6."}, "notes": ["The anisotropy field is 2K/M, the magnetic hardness is √(K/μ₀M²), and the bound on the energy product is for a coercivity as large as that field.", "With so heavy an element, second variation can be a third off a self-consistent result.", "The anisotropy is for 0 K, and includes the dipolar energy. We haven't tested the orbital moments against measurements.", "An element's sites are numbered as they come in the structure.", "The remaining notes are on the crystal's structure and ground state.", "The magnetic orders were compared without spin–orbit coupling, which is strong on Rh, and can change which is lowest.", "r²SCAN can give a metal moments that are too large, or that the real one lacks, and can choose the wrong order."], "structure": {"cell": {"a": 3.898, "b": 7.898, "c": 11.705}, "sites": [["Rh", "2a", 0, 0, 0], ["Pd", "4h", 0, 0.2541, 0.5], ["Pd", "8l", 0, 0.2482, 0.1662], ["Pt", "2d", 0.5, 0, 0.5], ["Pt", "4i", 0, 0, 0.3349], ["Pt", "4j", 0.5, 0, 0.1657]], "relaxed_in": "r²SCAN", "starting_structure": "a calculated one from the Alexandria database"}, "values": {"anisotropy_constant_MJ_per_m3": 3.45, "anisotropy_energy_meV_per_magnetic_atom": 3.9, "easy_axis": "b", "hard_axis": "c", "direction_is_clear_of_the_k_point_error": true, "anisotropy_field_T": 24, "magnetic_hardness_parameter": 5.77, "bound_on_the_energy_product_kJ_per_m3": 26, "spin_magnetisation_T": 0.36, "orbital_moments_μB": {"spins along b": {"Rh": 0.059, "Pd1": 0.018, "Pd2": 0.012, "Pt1": 0.091, "Pt2": 0.103, "Pt3": 0.131}, "spins along a": {"Rh": 0.127, "Pd1": -0.003, "Pd2": -0.008, "Pt1": 0.129, "Pt2": 0.147, "Pt3": 0.173}}}, "ground_state": {"method": "r²SCAN", "program": "dft", "energy_above_hull_meV_per_atom": 21, "magnetic_order": "ferromagnetic"}, "notes_on_the_results": {"notes": ["Spin–orbit coupling is added to the collinear state by second variation. In r²SCAN the spin moments within atomic spheres are Rh 1.26, Pd1 0.43, Pd2 0.41, Pt1 0.34, Pt2 0.39, Pt3 0.46 μB. The magnetic atoms are taken to be those of Rh.", "The easiest direction is b. Spins along a cost 3.88 meV per magnetic atom more, and along c, the hardest, 4.14. The barrier between the first two is K = 3.45 MJ/m³, to within about 0.19 from the k-points and how they are summed.", "In meV per magnetic atom, the energy along a less that along b is made of +3.45 from spin–orbit coupling in second variation with smearing, +0.44 from removing the smearing and +0.00 from the dipolar fields between the atoms (without a sample's shape). Half the change in each element's spin–orbit energy is Rh +0.93, Pd −0.56, Pt +0.32. That splits what two elements cause together equally between them, and would add up to the first part if second order were exact. Here the shares add up to +0.69, which is far from it, so they are at best a rough guide to which element causes the anisotropy.", "Orbital moments are means over a site's atoms, projected on orthogonalised (Löwdin) atomic orbitals, in second variation, and positive where parallel to the atom's spin.", "The dipolar part is summed over the spin density of the run without spin–orbit coupling. It leaves out each atom's field on itself, taking an atom to be all the points that lie nearest to it.", "In its projected form, r²SCAN sees the spin density only along the direction that is being tested, so a tilt of the spins away from that direction has no exchange field. Symmetry lets the spins cant when they lie along some of these directions. The projected form leaves out the energy of that canting, which can exceed the whole anisotropy, and reverse its sign.", "By the DFT code's own check, second variation's spin–orbit part may be off even in sign, through terms of higher order in the coupling or too coarse a k-mesh.", "The finest k-mesh has 10,125 points. The directions' energies are summed on it by tetrahedra, which have no smearing but converge more slowly with the k-mesh. The density, the spin and orbital moments and the elements' shares have a Gaussian smearing of 0.1 eV. The PAW data and the cutoff, of 627 eV, are the defaults of the DFT code."]}, "run_times": {"this_property": ["r²SCAN single point (12 atoms, 375 k-points, spin-polarised): 3.5 min on 8 vCPUs (Intel Xeon).", "NumPy and SciPy, dipolar sum over the spin density: 18 s on 8 vCPUs (Intel Xeon).", "r²SCAN single point with force-theorem magnetic anisotropy, continued from the converged state, 2 runs (12 atoms, 375 k-points, spin-polarised): 24 min (3,000-point k-mesh for the non-self-consistent bands) and 36 min (10,125-point k-mesh for the non-self-consistent bands) on 8 vCPUs (Intel Xeon).", "Together these used 8.6 vCPU-hours."]}}